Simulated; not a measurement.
{"material": "amorphous SiO₂/largely crystalline HfO₂ with an oxide layer of 50% Al and 50% Tm", "family": "dipole layers between amorphous silica and largely crystalline hafnia", "design": {"dopant": "Tm", "codopant": "Al", "share": 50}, "added_cations_1e14_per_cm2": {"Al": 3.63, "Tm": 3.63}, "method": "Learned potentials made this structure. NEP89 quenched the two films, and PET-MAD relaxed them, and then, with every mass set to 25 u, melted the middle of the stack at 5000 K, held it at 3200 K for 4.5 ps, cooled it to 1400 K in 9 ps and then to 100 K, and relaxed it. r²SCAN in our DFT code at 500 eV (PAW, Γ point, dipole correction) then relaxed it for up to 12 steps, towards 0.12 eV/Å. Atoms tagged 0 stayed where the potentials put them, and those tagged 2 moved as one body. The undoped stacks' and crystalline oxides' values were calculated beforehand in our DFT code, with the same PAW files. A threshold shift is the vacuum step of a blank, which is the same stack with a layer of HfO₂, less this stack's. The learned potential is poor for open 4f shells, so it melted Lu in place of Tm, and only the DFT relaxation tells the two apart. There Tm is trivalent, with its 4f electrons held in the core, so their levels are left out of the gap.", "check_against_measurements": "This method missed its check: for six elements, differences between mean shifts were 0.32 V off, where 0.25 was allowed and predicting no change gives 0.44. That supports a large change's direction, and not its size. The other quantities are unchecked. Measured with Al alone, in other stacks: +40 mV for each 10¹⁴/cm² (Suarez-Segovia et al., IEEE Electron Device Letters), and +0.12 V for 0.56 nm of its oxide (Zheng et al., IEEE Transactions on Electron Devices, 2022). No measured shift was compared for Tm.", "limits": "There is no silicon channel, gate metal or fixed charge, and the layer was put at the interface by hand. The potentials have no explicit long-range electrostatics. PET-MAD's energies favour large dipoles more than r²SCAN's do, so it probably exaggerates differences between layers. The slab's free faces can set its gap. The melt's height is fixed by an assumed volume for each oxide, which the added thickness mostly repeats.", "note": "This is one small glass. Its step scatters from glass to glass by 0.6 to 1.2 V, depending on the layer, so only the mean of many is a prediction. A state's shares are as our DFT code divides it among the atoms, and another division would give other shares.", "caution": "Some of these results are doubtful; see the notes after them.", "zero_of_the_shifts": "The blank only adds HfO₂ to HfO₂, which should shift nothing, yet its vacuum step lies 0.26 ± 0.05 V from that of the stack with no layer, for an unknown cause. So the zero of these shifts is unsure by about that much, and those from the blank were mostly more negative than the measured ones. This layer's mean shift is negative from the blank and positive from the stack with no layer, so the calculation doesn't show which way it moves a threshold.", "threshold_shift_of_all_cells_V": {"mean": -0.088, "standard_error": 0.086, "cells": 127, "mean_from_the_stack_with_no_layer": 0.173}, "r2SCAN": {"vacuum_step_hafnia_less_silica_eV": -1.556, "slab_gap_eV": 4.398, "highest_filled_state_shares": {"Si": 0.04, "O": 0.94, "Hf": 0.0, "Al": 0.0, "Tm": 0.01}, "lowest_empty_state_shares": {"Si": 0.0, "O": 0.39, "Hf": 0.61, "Al": 0.0, "Tm": 0.0}, "threshold_shift_V": -0.376, "largest_force_left_eV_per_angstrom": 0.103, "dopants": {"Al": {"effective_coordination_number": 4.2, "oxygen_bond_angstrom": 1.8, "share_of_its_oxygens_on_Si": 0.38, "share_of_its_oxygens_on_Hf": 0.56}, "Tm": {"effective_coordination_number": 5.22, "oxygen_bond_angstrom": 2.193, "share_of_its_oxygens_on_Si": 0.43, "share_of_its_oxygens_on_Hf": 0.65}}, "Si_O_Si_bridges": 40, "oxygens_on_one_Si": 16, "O_O_bonds": 0}, "structure_from_the_learned_potentials": {"cell_angstrom": [10.5, 10.5, 29.0], "elements": "Si O O O O Si Si O O O Si O Si O O Si Si O Si Si O O O O O O O Si O O Si O O O O O O O Si O Si Si O O Si O Si O O O O Si O O O O Si O O O Si O O Si O O Si O O Si Si Si O Hf Hf O O O O O O O O Hf O Hf O O O O O Hf O Hf O Hf O O O O O Hf Hf O O Hf Hf O O O O O Hf Hf O O O O Hf Hf O O O O Hf Hf O O O O Hf Hf O O Hf Hf O Hf Hf O O O Hf O O O Al Tm O O O Al O O O O O Al O O Tm Tm Tm Al", "tags": "00000101101101110010101010110010110000110110010101101101111000011010010022122212111111222121212112212111221211122211112212211211122222211221221111111111111111111111", "positions_angstrom": [[2.89, 8.423, 5.967], [7.888, 6.806, 6.315], [8.286, 2.009, 7.293], [9.665, 8.575, 5.819], [4.387, 8.602, 5.391], [8.109, 2.434, 14.908], [6.776, 9.222, 8.848], [4.223, 3.48, 9.965], [1.835, 6.669, 12.657], [8.072, 8.752, 7.984], [0.11, 1.735, 13.143], [9.734, 3.644, 10.117], [1.938, 3.24, 7.034], [6.982, 10.421, 9.843], [7.246, 8.08, 12.31], [9.342, 5.258, 10.029], [1.843, 8.073, 8.508], [3.144, 2.26, 6.554], [6.023, 8.862, 13.178], [1.388, 6.0, 6.508], [6.018, 1.95, 10.824], [4.971, 0.527, 5.802], [9.33, 2.428, 13.862], [1.742, 9.541, 5.609], [8.094, 5.866, 10.864], [8.966, 5.626, 8.503], [0.1, 6.093, 10.609], [6.723, 5.768, 16.381], [0.643, 9.047, 7.967], [0.4, 2.81, 6.73], [0.108, 2.225, 10.218], [2.182, 4.626, 6.271], [5.754, 6.034, 11.84], [3.313, 3.857, 17.975], [7.006, 9.18, 5.556], [5.868, 2.868, 6.246], [1.496, 6.551, 8.04], [10.315, 5.756, 6.211], [0.776, 7.327, 13.829], [6.491, 7.853, 9.812], [8.16, 8.385, 6.39], [6.602, 0.503, 11.336], [6.384, 5.186, 14.873], [10.125, 0.452, 6.339], [8.85, 5.644, 6.88], [1.673, 2.546, 10.683], [0.329, 9.528, 6.429], [2.022, 7.828, 10.125], [4.987, 1.571, 8.305], [10.238, 1.395, 11.566], [10.075, 7.87, 12.969], [9.874, 1.693, 7.311], [0.311, 8.74, 17.851], [5.482, 10.042, 12.154], [2.157, 7.042, 5.531], [4.995, 7.756, 13.741], [6.884, 6.933, 11.119], [2.493, 5.146, 10.745], [7.885, 0.486, 12.238], [5.635, 9.435, 7.721], [4.702, 1.822, 6.713], [6.578, 3.609, 8.607], [3.113, 8.473, 7.584], [1.603, 6.487, 11.011], [0.233, 0.307, 13.946], [1.97, 3.516, 8.619], [2.641, 3.688, 10.052], [10.328, 1.296, 8.796], [8.047, 4.34, 6.416], [5.506, 2.641, 9.449], [7.188, 3.207, 7.138], [5.518, 9.542, 6.108], [3.462, 2.273, 21.781], [10.461, 0.803, 23.174], [0.526, 9.998, 15.885], [6.957, 2.273, 21.786], [5.207, 4.76, 23.551], [5.212, 7.202, 23.602], [1.601, 0.982, 19.39], [5.213, 10.01, 23.547], [2.099, 0.912, 16.258], [5.499, 6.785, 16.525], [8.858, 8.829, 19.953], [3.263, 10.292, 19.508], [7.878, 1.2, 15.966], [10.409, 4.858, 19.554], [10.458, 4.801, 21.594], [10.456, 7.524, 21.789], [10.467, 10.052, 21.59], [8.276, 6.293, 16.522], [1.714, 10.007, 23.545], [4.911, 7.857, 18.076], [3.459, 4.802, 21.595], [3.22, 5.211, 19.497], [10.46, 2.276, 21.788], [6.853, 5.45, 19.614], [1.745, 8.89, 19.905], [3.46, 7.522, 21.791], [8.708, 4.76, 23.549], [8.595, 3.698, 19.856], [6.964, 7.52, 21.782], [1.725, 2.37, 17.723], [8.875, 7.603, 18.148], [1.462, 6.236, 19.873], [1.714, 1.949, 23.597], [3.462, 0.803, 23.172], [5.176, 2.929, 18.092], [8.706, 7.205, 23.609], [10.388, 0.918, 17.514], [8.805, 0.88, 19.699], [0.482, 5.884, 14.64], [3.466, 10.047, 21.59], [6.96, 6.054, 23.178], [8.708, 3.39, 22.076], [5.291, 3.781, 19.916], [1.672, 3.677, 19.94], [10.451, 3.554, 17.961], [4.984, 6.317, 19.644], [6.959, 0.805, 23.176], [8.709, 8.64, 22.074], [1.383, 3.772, 15.974], [1.707, 4.757, 23.55], [8.714, 10.013, 23.542], [0.101, 6.208, 17.756], [10.211, 4.869, 16.269], [1.709, 8.638, 22.073], [8.811, 6.191, 19.62], [3.39, 9.324, 17.769], [4.899, 2.538, 16.045], [5.208, 1.954, 23.604], [5.209, 3.393, 22.076], [5.213, 8.638, 22.075], [1.704, 7.199, 23.603], [6.96, 10.05, 21.593], [10.455, 6.053, 23.179], [7.148, 10.183, 19.379], [3.071, 6.826, 18.096], [1.71, 3.391, 22.074], [3.457, 6.052, 23.181], [6.577, 1.492, 18.542], [8.708, 1.953, 23.603], [6.961, 4.798, 21.594], [10.432, 10.264, 19.343], [6.911, 7.358, 18.63], [5.199, 9.295, 19.791], [8.629, 3.588, 16.006], [7.478, 9.918, 16.091], [4.199, 0.366, 16.404], [5.834, 9.61, 16.919], [6.541, 4.603, 17.621], [3.876, 1.354, 18.29], [1.519, 7.523, 18.6], [6.764, 2.698, 14.09], [4.21, 4.588, 13.892], [1.354, 2.722, 13.286], [9.167, 9.373, 15.499], [8.169, 9.546, 17.749], [5.45, 3.584, 14.729], [1.35, 8.38, 14.941], [6.867, 9.518, 14.402], [8.65, 2.24, 18.033], [8.913, 9.537, 13.333], [2.075, 4.406, 14.075], [5.27, 6.028, 13.513]]}, "structure_after_r2SCAN": {"cell_angstrom": [10.5, 10.5, 29.0], "elements": "Si O O O O Si Si O O O Si O Si O O Si Si O Si Si O O O O O O O Si O O Si O O O O O O O Si O Si Si O O Si O Si O O O O Si O O O O Si O O O Si O O Si O O Si O O Si Si Si O Hf Hf O O O O O O O O Hf O Hf O O O O O Hf O Hf O Hf O O O O O Hf Hf O O Hf Hf O O O O O Hf Hf O O O O Hf Hf O O O O Hf Hf O O O O Hf Hf O O Hf Hf O Hf Hf O O O Hf O O O Al Tm O O O Al O O O O O Al O O Tm Tm Tm Al", "tags": "00000101101101110010101010110010110000110110010101101101111000011010010022122212111111222121212112212111221211122211112212211211122222211221221111111111111111111111", "positions_angstrom": [[2.89, 8.423, 5.967], [7.888, 6.806, 6.315], [8.286, 2.009, 7.293], [9.665, 8.575, 5.819], [4.387, 8.602, 5.391], [7.736, 2.716, 14.503], [6.776, 9.222, 8.848], [4.184, 3.561, 9.922], [1.747, 6.818, 12.608], [8.072, 8.752, 7.984], [-0.228, 1.907, 12.994], [9.753, 3.695, 10.094], [1.938, 3.24, 7.034], [7.035, 10.446, 9.809], [7.043, 8.064, 12.243], [9.31, 5.285, 10.028], [1.843, 8.073, 8.508], [3.144, 2.26, 6.554], [5.733, 8.914, 12.931], [1.388, 6.0, 6.508], [5.943, 2.01, 10.767], [4.971, 0.527, 5.802], [9.0, 2.773, 13.508], [1.742, 9.541, 5.609], [8.037, 5.87, 10.858], [8.966, 5.626, 8.503], [0.042, 6.161, 10.6], [6.257, 6.115, 16.021], [0.643, 9.047, 7.967], [0.4, 2.81, 6.73], [0.085, 2.252, 10.168], [2.182, 4.626, 6.271], [5.573, 6.029, 11.582], [2.854, 4.281, 17.594], [7.006, 9.18, 5.556], [5.868, 2.868, 6.246], [1.496, 6.551, 8.04], [10.315, 5.756, 6.211], [0.598, 7.602, 13.624], [6.457, 7.855, 9.739], [8.16, 8.385, 6.39], [6.507, 0.571, 11.23], [5.948, 5.444, 14.552], [10.125, 0.452, 6.339], [8.85, 5.644, 6.88], [1.652, 2.516, 10.668], [0.329, 9.528, 6.429], [2.036, 7.847, 10.112], [4.987, 1.571, 8.305], [10.064, 1.426, 11.443], [10.054, 8.178, 12.598], [9.874, 1.693, 7.311], [-0.138, 9.135, 17.574], [5.32, 10.08, 11.855], [2.157, 7.042, 5.531], [4.586, 7.869, 13.313], [6.79, 6.91, 11.024], [2.373, 5.134, 10.806], [7.681, 0.63, 12.266], [5.635, 9.435, 7.721], [4.702, 1.822, 6.713], [6.578, 3.609, 8.607], [3.113, 8.473, 7.584], [1.547, 6.54, 10.978], [-0.25, 0.528, 13.867], [1.97, 3.516, 8.619], [2.597, 3.694, 10.067], [10.328, 1.296, 8.796], [8.047, 4.34, 6.416], [5.454, 2.699, 9.408], [7.188, 3.207, 7.138], [5.518, 9.542, 6.108], [2.967, 2.777, 21.406], [9.966, 1.306, 22.799], [0.143, 10.286, 15.723], [6.462, 2.776, 21.411], [4.712, 5.264, 23.176], [4.718, 7.705, 23.227], [1.108, 1.396, 19.054], [4.718, 10.513, 23.172], [1.645, 1.26, 15.979], [5.038, 7.143, 16.14], [8.353, 9.282, 19.599], [2.777, 10.719, 19.14], [7.515, 1.461, 15.528], [9.934, 5.322, 19.172], [9.964, 5.304, 21.219], [9.961, 8.028, 21.414], [9.972, 10.556, 21.215], [7.81, 6.632, 16.138], [1.219, 10.511, 23.17], [4.459, 8.252, 17.686], [2.964, 5.305, 21.22], [2.77, 5.646, 19.114], [9.965, 2.779, 21.413], [6.434, 5.892, 19.23], [1.287, 9.322, 19.56], [2.965, 8.025, 21.416], [8.213, 5.264, 23.174], [8.069, 4.201, 19.475], [6.469, 8.024, 21.408], [1.244, 2.772, 17.397], [8.413, 8.044, 17.697], [0.997, 6.673, 19.511], [1.219, 2.452, 23.222], [2.968, 1.306, 22.797], [4.693, 3.351, 17.752], [8.211, 7.708, 23.234], [9.909, 1.309, 17.178], [8.305, 1.348, 19.366], [0.104, 6.187, 14.356], [2.971, 10.55, 21.216], [6.465, 6.558, 22.803], [8.213, 3.894, 21.701], [4.783, 4.224, 19.555], [1.197, 4.13, 19.557], [9.937, 3.958, 17.636], [4.54, 6.749, 19.244], [6.464, 1.308, 22.802], [8.214, 9.144, 21.699], [0.899, 4.079, 15.692], [1.212, 5.26, 23.175], [8.219, 10.517, 23.167], [-0.362, 6.607, 17.358], [9.728, 5.218, 15.93], [1.214, 9.142, 21.698], [8.365, 6.678, 19.214], [2.92, 9.736, 17.407], [4.504, 2.861, 15.71], [4.713, 2.457, 23.229], [4.714, 3.896, 21.701], [4.718, 9.142, 21.7], [1.209, 7.703, 23.228], [6.465, 10.554, 21.218], [9.96, 6.556, 22.804], [6.645, 10.626, 19.033], [2.607, 7.24, 17.723], [1.216, 3.894, 21.699], [2.962, 6.556, 22.806], [6.086, 1.909, 18.158], [8.213, 2.457, 23.228], [6.466, 5.302, 21.22], [9.906, 10.71, 19.028], [6.464, 7.79, 18.207], [4.713, 9.719, 19.433], [8.167, 3.893, 15.616], [7.06, 10.227, 15.779], [3.754, 0.755, 16.059], [5.395, 9.988, 16.598], [6.089, 4.983, 17.272], [3.386, 1.785, 17.947], [1.083, 7.952, 18.274], [6.389, 2.966, 13.68], [3.826, 4.74, 13.528], [1.06, 2.826, 13.173], [8.779, 9.441, 15.367], [7.726, 10.03, 17.448], [5.09, 3.816, 14.374], [1.067, 8.668, 14.764], [6.48, 9.573, 14.197], [8.158, 2.64, 17.648], [8.622, 9.544, 13.212], [1.694, 4.628, 13.807], [4.873, 6.158, 13.157]]}, "notes_on_the_results": {"known_limit": "Where our DFT code holds a lanthanide's 4f shell in the core, it uses pslibrary's PAW files with an added f projector. That projector was set by agreement with VASP, so a repeat in VASP isn't wholly independent. "}, "run_times": ["melt and quench of 2 cells with the learned potential PET-MAD, 64 runs (164 atoms): 3,037 to 5,929 s each on 4 vCPUs (AMD EPYC, Intel Xeon).", "r²SCAN relaxation in our DFT code, 127 runs (164 atoms): 94 to 840 s each on 16 vCPUs (AMD EPYC, Intel Xeon).", "HSE06 single point in our DFT code, 4 runs (164 atoms): 530 to 1,198 s each on 16 vCPUs (AMD EPYC, Intel Xeon)."]}